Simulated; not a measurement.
{"formula": "La2YSn7", "space_group": "Cmmm", "property": "optical response and colour of a metal", "method": {"name": "r²SCAN", "program": "dft", "known_error": "In our tests on 21 metals, its reflectance near 633 nm missed the measured one by 4 percentage points in the median, but by 19 to 28 in copper, TiN and AuAl₂, and in an earlier test by 38 in VN."}, "notes": ["The spectrum is that of independent particles, without local fields or spin–orbit coupling. The free electrons' damping isn't calculated, but taken as 0.1 eV. The transitions between bands are smeared by 0.1 eV, and their lifetimes, which would smooth peaks and dips, are left out.", "A reflectance is a flat surface's at normal incidence, and the colour is that of its mirror reflection in daylight. They and ε are means over polarisations. The film is free-standing and has that mean ε, and the sunlight is AM1.5G. The sphere is far smaller than the wavelength, and a value for a range is a mean over photon energy.", "r²SCAN misplaces the f levels of La, so the transitions from or to them are unreliable.", "The lowest plasmon is taken as the first energy at which ε₁ rises through zero with an ε₂ under 2, or under 5 if that zero is sharp. The strongest peak of energy loss can lie far higher. Over 8 eV ε₁ often grazes zero, so the plasmon can be many eV wide, and another zero could have counted. Its energy hasn't been tested against measurement."], "values": {"unscreened_plasma_energy_of_free_electrons_eV": 3.58, "least_unscreened_plasma_energy_over_polarisations_eV": 1.93, "polarisation_of_plasmon_and_onset": "along a", "lowest_plasmon_eV": 13.35, "interband_onset_eV": null, "reflectance_percent": {"450 nm": 60, "550 nm": 58, "633 nm": 60, "650 nm": 61}, "permittivity_at_633_nm": {"ε1": -3.3, "ε2": 22}, "interband_ε2": {"0.5 eV": 78, "0.75 eV": 59, "1 eV": 45, "1.25 eV": 36, "1.5 eV": 34, "2 eV": 22, "3 eV": 17, "5 eV": 6.8}, "plasmonic_quality_−ε1/ε2_at_633_nm": 0.15, "colour_CIELAB": {"L*": 81, "a*": 2, "b*": -2, "C*": 2}, "sunlight_absorbed_by_an_opaque_piece_percent": 36, "daylight_through_a_10_nm_film_percent": 20, "width_of_hyperbolic_range_eV": 0.0, "absorption_of_a_small_sphere_in_water_um2_per_um3": {"400 to 700 nm": 13, "700 to 1350 nm": 3.8}, "mean_interband_ε2_from_800_to_2500_nm": 48}, "structure": {"cell": {"a": 4.443, "b": 28.253, "c": 4.503}, "sites": [["La", "4i", 0, 0.1824, 0], ["Y", "2c", 0.5, 0, 0.5], ["Sn", "2a", 0, 0, 0], ["Sn", "4i", 0, 0.4105, 0], ["Sn", "4j", 0, 0.0905, 0.5], ["Sn", "4j", 0, 0.2831, 0.5]], "relaxed_in": "r²SCAN", "starting_structure": "a calculated one from the Open Quantum Materials Database"}, "ground_state": {"method": "r²SCAN", "program": "dft", "energy_above_hull_meV_per_atom": 12, "magnetic_order": "none"}, "notes_on_the_results": {"notes": ["The free electrons' plasma energy is 3.58 eV (4.4 along a, 1.9 along b and 4.0 along c). The plasmon is given for light polarised along a, where the crystal conducts best. With the transitions between bands, the lowest plasmon lies at 13.35 eV, where that polarisation's ε₁ rises through zero and ε₂, with the free electrons' part, is 0.21.", "For light polarised along a, the ε₂ of the transitions between bands is already over 1 at 0.3 eV, the lowest energy that is looked at, so no onset is given. A clear window, in which it stays under 1 just above the plasmon, is looked for only where the plasmon lies under 5 eV.", "At 633 nm, by axis, ε is −7.5 + 21i along a, 6.0 + 27i along b and −8.3 + 19i along c. Depending on the polarisation, it reflects 62% along a, 55% along b and 63% along c, a contrast of 8 points.", "The absorption of a small sphere of it in water has no strong, clear peak between 0.5 and 5 eV, but rises to 78 μm² per μm³ by 5 eV. The sphere's plasmon needs ε₁ near −3.5 and a small ε₂.", "From 0.3 eV, the lowest energy that is looked at, to 2.47 eV, ε₁ is negative for one polarisation and positive for another. But to count as hyperbolic it has to be larger in size than ε₂ in both, and no such range is 0.05 eV wide. Within that stretch it comes nearest at 0.44 eV, where ε is −49 + 122i along a, 24 + 49i along b and −57 + 117i along c."]}, "run_times": {"this_property": ["r²SCAN single point with independent-particle optics (10 atoms, 200 k-points, 172 bands, k·p interpolation between the k-points): 2.7 min on 4 vCPUs (AMD EPYC)."]}}